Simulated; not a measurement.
{"molecule": "ZrCl3(NiPr2)", "what": "The cross section and rate for the ionisation of trichloro(diisopropylamido)zirconium by electrons, with its polarisability, in the gas", "formula": "C6H14Cl3NZr", "ligands": {"NiPr2": "diisopropylamido"}, "about": "Each species is calculated as one molecule in vacuum, in its lowest form found. Molecules are chosen to fill series, and some have never been made.", "series": ["The ions of MCl3(NiPr2), in the gas", "The ions of ZrCl3X, in the gas"], "method": {"structure": "The lowest form found of the neutral, a singlet, from starts that the learned potential OrbMol-v2 proposed. It was relaxed in ωB97X-D3(BJ), in PySCF.", "cross_section": "The binary-encounter-Bethe (BEB) model of Kim and Rudd (Phys. Rev. A 50, 3954), a formula with no fitted constant, on the binding and kinetic energies of Hartree–Fock orbitals from PySCF 2.15.1. Those are in def2-TZVP. The level with the largest share (98%) of the orbital that ωB97X-D3(BJ)'s ion lacks is moved to ωB97M-V's vertical ionisation energy, as is any that lies above that, and the others keep Hartree–Fock's energies, which are often too deep. The rates depend strongly on those levels, so they're rougher than the peak. It's the total over all the ions that a collision gives, but leaves out excitation followed by autoionisation. Orbitals of like energies are listed together. Atoms beyond Ne have that basis uncontracted, and SBKJC core potentials, after Huo and Kim (Chem. Phys. Lett. 319, 576). Ionisation from those cores is left out.", "on_G₀W₀'s_levels": "The same sum, on ωB97X-D3(BJ)'s orbitals in that basis, with their binding energies from PySCF's G₀W₀ (density-fitted, by analytic continuation), and with no level moved. Each estimates a band of the photoelectron spectrum, without spin–orbit coupling, though beyond about 20 eV a real band often breaks up into satellites. Levels that DFT puts deeper than 40 eV only keep DFT's energies, and are marked so. A level's make-up is Löwdin's, in the free atoms' orbitals.", "dipole_and_polarisability": "ωB97M-V without its VV10 term, in PySCF, with all electrons in x2c-TZVPPall and diffuse functions. The polarisability is the electronic part alone, from the dipole in small static fields."}, "checks_against_measurements": ["On 1 measured peak cross section of a transition metal's compound, BEB on Hartree–Fock's levels is off by 0.30 Å² (2.0%), but that is too few to judge. BEB on G₀W₀'s levels is off by 9.7%.", "The rates, and the cross sections away from the peak, aren't checked.", "On 23 measured first photoelectron bands of transition metals' compounds (mostly closed shells), G₀W₀ is off by a mean of 0.25 eV (2.6%) and at most 0.7 eV, which passes the limit of 5% that was set beforehand. Their deeper levels aren't checked.", "On 16 measured polarisabilities (of hydrides, halides, three metallocenes and OsO4), ωB97M-V is off by a mean of 0.31 Å³ (3.6%), which passes the limit of 6% that was set beforehand, as do its trends. It had no case like this one, so this counts as unchecked."], "vertical_ionisation_energy_eV": {"ωB97M-V": 8.84, "PBE0-D3(BJ)": 8.62, "r²SCAN-D4": 8.49, "B2GP-PLYP-D3(BJ)": 8.86}, "Hartree–Fock_orbitals_[binding_eV,kinetic_eV,electrons]": [[10.3, 43.0, 2, "moved to the ionisation energy"], [12.2, 32.3, 2], [12.3, 23.4, 2], [12.6, 23.5, 2], [12.8, 27.1, 4], [13.1, 23.8, 4], [13.6, 33.2, 2], [13.7, 27.2, 6], [14.2, 30.0, 6], [14.8, 30.3, 2], [15.0, 27.3, 4], [15.7, 28.2, 2], [16.1, 28.3, 2], [16.7, 28.3, 4], [17.6, 30.2, 2], [18.7, 27.5, 2], [20.8, 36.2, 2], [22.9, 35.1, 2], [25.8, 35.0, 4], [27.1, 41.5, 2], [28.9, 16.0, 6], [29.5, 36.2, 2], [33.1, 44.6, 2], [43.3, 40.3, 6], [70.5, 27.7, 2], [306.2, 435.9, 12], [423.4, 601.9, 2]], "BEB_cross_section_Å²": {"10 eV": 0.171, "12 eV": 0.47, "15 eV": 2.71, "20 eV": 9.46, "30 eV": 19.2, "50 eV": 27.5, "70 eV": 29.5, "100 eV": 28.8, "200 eV": 22.9, "500 eV": 13.4, "1000 eV": 8.11}, "its_peak": {"eV": 76, "Å²": 29.5}, "BEB_rate_coefficient_for_Maxwellian_electrons_m³_per_s": {"kT = 2 eV": {"value": 4.6e-16, "with_the_methods'_highest_and_lowest_ionisation_energies": [4.6e-16, 5.2e-16]}, "kT = 3 eV": {"value": 4.3e-15, "with_the_methods'_highest_and_lowest_ionisation_energies": [4.3e-15, 4.6e-15]}, "kT = 5 eV": {"value": 3.3e-14, "with_the_methods'_highest_and_lowest_ionisation_energies": [3.2e-14, 3.3e-14]}, "kT = 10 eV": {"value": 1.9e-13, "with_the_methods'_highest_and_lowest_ionisation_energies": [1.9e-13, 1.9e-13]}}, "on_G₀W₀'s_levels": {"G₀W₀_levels_[binding_eV,kinetic_eV,electrons,make-up]": [[9.2, 44.0, 2, "57% N 2p"], [11.2, 33.3, 2, "49% Cl 3p"], [11.4, 23.7, 2, "99% Cl 3p"], [11.6, 24.0, 2, "92% Cl 3p"], [11.8, 27.5, 4, "66% Cl 3p"], [12.2, 24.8, 4, "73% Cl 3p"], [12.6, 27.0, 6, "65% Cl 3p"], [12.7, 33.5, 2, "67% C 2p, 24% H 1s"], [13.1, 30.5, 4, "36% Cl 3p, 27% C 2p"], [13.2, 31.6, 2, "61% C 2p, 32% H 1s"], [13.8, 30.6, 2, "46% C 2p, 31% H 1s"], [14.1, 27.9, 4, "60% C 2p, 36% H 1s"], [14.8, 29.1, 4, "61% C 2p, 28% H 1s"], [15.4, 28.9, 4, "62% C 2p, 22% H 1s"], [16.2, 31.0, 2, "61% C 2p, 20% H 1s"], [17.1, 28.4, 2, "59% C 2p"], [18.6, 36.6, 2, "36% C 2p, 28% H 1s"], [20.5, 35.9, 2, "29% C 2s, 28% H 1s"], [22.8, 35.9, 4, "48% C 2s, 32% H 1s"], [23.5, 42.5, 2, "37% C 2s, 22% H 1s"], [24.1, 16.0, 6, "90% Cl 3s"], [25.5, 37.2, 2, "60% C 2s, 20% H 1s"], [28.0, 45.1, 2, "35% C 2s, 33% N 2s"], [37.9, 40.2, 6, "96% Zr 4p"], [62.0, 27.8, 2, "97% Zr 4s", "DFT's"], [280.2, 435.5, 12, "99% C 1s", "DFT's"], [392.4, 601.3, 2, "100% N 1s", "DFT's"]], "BEB_cross_section_Å²": {"10 eV": 0.106, "12 eV": 0.597, "15 eV": 4.41, "20 eV": 12.4, "30 eV": 23.4, "50 eV": 32.2, "70 eV": 33.9, "100 eV": 32.7, "200 eV": 25.7, "500 eV": 14.9, "1000 eV": 8.97}, "its_peak": {"eV": 72, "Å²": 33.9}, "BEB_rate_coefficient_for_Maxwellian_electrons_m³_per_s": {"kT = 2 eV": 6.4e-16, "kT = 3 eV": 6e-15, "kT = 5 eV": 4.3e-14, "kT = 10 eV": 2.3e-13}, "agreement": "Its first level, at 9.19 eV, is 4% above ωB97M-V's vertical ionisation energy. Its peak is 15% above that on Hartree–Fock's levels, and its rate at kT = 3 eV is 38% above theirs."}, "in_ωB97M-V": {"dipole_moment_D": 4.32, "mean_polarisability_Å³": 24.3}, "atoms_in_ωB97X-D3(BJ)_Å": "Zr 0.000 0.000 0.000; Cl -1.303 -1.859 0.574; Cl 2.154 -0.661 -0.697; Cl -1.071 1.314 -1.640; C -1.753 1.103 3.098; C -0.227 1.051 3.011; C 0.347 -0.186 3.704; N 0.206 1.098 1.610; C 1.032 2.234 1.163; C 2.394 2.265 1.857; C 0.278 3.562 1.244; H -2.086 1.107 4.148; H -2.141 2.007 2.605; H -2.197 0.224 2.604; H 0.175 1.944 3.517; H -0.033 -1.104 3.229; H 1.446 -0.194 3.640; H 0.059 -0.209 4.767; H 1.244 2.066 0.078; H 2.921 1.310 1.713; H 3.018 3.075 1.451; H 2.277 2.441 2.938; H 0.041 3.812 2.290; H 0.889 4.380 0.833; H -0.662 3.506 0.676", "run_times": ["ωB97X-D3(BJ) relaxations of a neutral species, with its vibrations, and its single points in four functionals and with spin–orbit coupling, and its ions at that structure, its Hartree–Fock orbitals and its dipole in small fields, in PySCF (25 atoms): 1,642 s on 16 vCPUs (AMD EPYC).", "ωB97X-D3(BJ) single points of a neutral and its cation, with the neutral's Hartree–Fock orbitals and G0W0 levels, in PySCF (25 atoms): 463 s on 16 vCPUs (AMD EPYC)."]}